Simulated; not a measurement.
{"material": "monolayer ZrS₂ on Sn(100)", "family": "contacts to monolayer semiconductors", "design": {"channel": "ZrS2", "contact": "Sn", "face": null}, "system": "monolayer ZrS₂ on Sn(100)", "channel": "ZrS₂", "contact": "Sn", "contact_structure": "white tin", "contact_face": "(100)", "method": "One unstrained sheet on a slab of the contact, relaxed in r²SCAN+rVV10 by our DFT code, with 0.1 eV of Gaussian smearing, from a structure that the learned potential PET-MAD had chosen and relaxed. The Fermi level and the electrostatic potential are from r²SCAN+rVV10 single points in our DFT code. The work of separation is from r²SCAN+rVV10 single points on the whole and its two parts, in our DFT code. The free sheet's HSE06 band edges, from our DFT code, with corrections for spin–orbit coupling and the k-mesh from r²SCAN+rVV10 in VASP 6.6.1 (our patched build), are placed by the electrostatic potential at the sheet's innermost atoms. The values are the cells' weighted mean. The sheet can shift the work function even of this contact's underside, so that is taken from a single point on each bare slab, with the contact's atoms left in place, in r²SCAN+rVV10 in our DFT code. The change in the vacuum level is counted from that bare underside too, so it includes any change that the sheet makes by moving the contact's top atoms.", "check_against_measurements": {"summary": "Against published spectra of 18 monolayers on clean conductors (such as those of Bruix et al.), hole barriers were 0.20 eV off (root mean square, and 0.64 at worst), and the change from one channel to another 0.13 eV off, while three monolayer transistors' electron barriers (Xing et al. and Liu et al.) were 0.16 to 0.63 eV under the calculated ones. The change from one contact to another is much less sure: in those spectra it was 0.23 eV off, no better than predicting no change (0.20), and in devices, mostly of thicker flakes that were calculated as one sheet, it was 0.34 eV off against 0.42, a gain that rests on one laboratory's series, with only 5 of 14 large calculated changes measured at half their size or more. One more measured contact gave no result, as its relaxation didn't settle. A later comparison, with one spectrum each of MoSSe, WSSe, PtTe₂, phosphorene, arsenene and PbI₂ (such as that of Sakano et al.), was worse: their hole barriers were 0.38 eV off (0.73 for phosphorene), and a change of channel 0.41 eV, against 0.73 for predicting none. Beyond those, only the dichalcogenides of Mo and W, PtSe₂, InSe and GaSe were compared. The other properties, the metallic compounds and most of the other contacts weren't.", "properties": {"electron barrier": {"bar": "missed, with an error of 0.23 eV in a change of contact in spectra, against 0.20 for predicting no change, though it met the bar in devices and, over all the spectra, for a change of channel", "least_change_taken_as_resolved": "0.45 eV"}, "hole barrier": {"bar": "missed, with an error of 0.23 eV in a change of contact in spectra, against 0.20 for predicting no change, though it met the bar in devices and, over all the spectra, for a change of channel", "least_change_taken_as_resolved": "0.45 eV"}}, "failed": {"a barrier's change between two contacts, against spectra": "an error in a change of 0.23 eV, against a bar of 0.40 and 0.20 for predicting no change, though it beat that against devices"}}, "limits": "This is an ideal, clean and static contact to an undoped sheet, unlike a metal that is evaporated straight onto one. The free sheet's edges are moved rigidly, which leaves out the contact's screening of the gap and the mixing of their states. Barriers read from transistors can be far lower. Only pure Fe, Co and Ni have spin, and no charge density wave is looked for, though a contact's free top layer can relax into one. A thin slab's work function and the change in its vacuum level swing with its thickness, and the sheet can settle differently on each slab. Here the two slabs' changes are 0.15 eV apart (3.6% of the work function).", "definitions": "The electron barrier is the sheet's conduction edge less the Fermi level, and the hole barrier the Fermi level less its valence edge. The spacing is between the two facing planes of atoms. The work of separation parts the two without letting either relax.", "free_sheet": {"structure": "1T", "lattice_A": [3.678, 3.678], "ionisation_energy_eV": 7.059, "electron_affinity_eV": 5.073}, "values": {"electron_barrier_eV": null, "hole_barrier_eV": null, "work_function_of_slab_underside_eV": 4.2, "vacuum_level_change_on_adding_sheet_eV": 1.083, "rigid_work_of_separation_J_per_m2": 0.47, "spacing_between_outer_planes_A": 3.066}, "cells": [{"contact_thickness": "4 planes", "contact_strains": [0.0061, 0.0055], "area_A2": 187.46, "weight": 0.5, "values": {"electron_barrier_eV": null, "hole_barrier_eV": null, "work_function_of_slab_underside_eV": 4.143, "vacuum_level_change_on_adding_sheet_eV": 1.158, "rigid_work_of_separation_J_per_m2": 0.448, "spacing_between_outer_planes_A": 3.126}, "largest_force_eV_per_A": 0.017, "structure_from_learned_potential": {"cell_A": [[-0.0, 6.371, 0.0], [-29.425, 0.0, 0.0], [0.0, 0.0, 28.621]], "symbols": ["Zr", "S", "S", "Zr", "S", "S", "Zr", "S", "S", "Zr", "S", "S", "Zr", "S", "S", "Zr", "S", "S", "Zr", "S", "S", "Zr", "S", "S", "Zr", "S", "S", "Zr", "S", "S", "Zr", "S", "S", "Zr", "S", "S", "Zr", "S", "S", "Zr", "S", "S", "Zr", "S", "S", "Zr", "S", "S", "Sn", "Sn", "Sn", "Sn", "Sn", "Sn", "Sn", "Sn", "Sn", "Sn", "Sn", "Sn", "Sn", "Sn", "Sn", "Sn", "Sn", "Sn", "Sn", "Sn", "Sn", "Sn", "Sn", "Sn", "Sn", "Sn", "Sn", "Sn", "Sn", "Sn", "Sn", "Sn", "Sn", "Sn", "Sn", "Sn", "Sn", "Sn", "Sn", "Sn", "Sn", "Sn", "Sn", "Sn", "Sn", "Sn", "Sn", "Sn", "Sn", "Sn", "Sn", "Sn", "Sn", "Sn", "Sn", "Sn", "Sn", "Sn", "Sn", "Sn", "Sn", "Sn", "Sn", "Sn", "Sn", "Sn", "Sn", "Sn", "Sn", "Sn", "Sn", "Sn", "Sn", "Sn", "Sn", "Sn", "Sn", "Sn", "Sn", "Sn"], "positions_A": [[-37.19, 5.51, 20.202], [-37.179, 7.644, 21.615], [-35.344, 6.57, 18.71], [-39.014, 8.701, 20.192], [-39.034, 10.827, 21.614], [-37.192, 9.768, 18.711], [-33.501, 5.51, 20.203], [-33.511, 7.645, 21.615], [-31.684, 6.58, 18.707], [-35.345, 8.71, 20.182], [-35.346, 10.822, 21.621], [-33.499, 9.768, 18.712], [-29.824, 5.523, 20.179], [-29.834, 7.638, 21.614], [-27.99, 6.583, 18.707], [-31.676, 8.702, 20.19], [-31.657, 10.827, 21.614], [-29.82, 9.758, 18.704], [-26.155, 5.524, 20.182], [-26.146, 7.641, 21.614], [-24.298, 6.576, 18.706], [-27.99, 8.695, 20.199], [-27.991, 10.831, 21.609], [-26.16, 9.764, 18.705], [-22.478, 5.511, 20.197], [-22.468, 7.644, 21.611], [-20.632, 6.578, 18.708], [-24.304, 8.7, 20.188], [-24.319, 10.826, 21.612], [-22.481, 9.765, 18.708], [-18.788, 5.51, 20.2], [-18.796, 7.645, 21.611], [-16.969, 6.574, 18.705], [-20.632, 8.712, 20.182], [-20.634, 10.826, 21.618], [-18.786, 9.766, 18.708], [-15.109, 5.522, 20.182], [-15.122, 7.641, 21.613], [-13.277, 6.583, 18.707], [-16.962, 8.702, 20.184], [-16.946, 10.825, 21.612], [-15.105, 9.765, 18.704], [-11.44, 5.525, 20.178], [-11.433, 7.639, 21.614], [-9.582, 6.581, 18.708], [-13.277, 8.695, 20.199], [-13.274, 10.832, 21.608], [-11.445, 9.757, 18.704], [-23.536, 3.584, 15.62], [-17.671, 3.582, 15.612], [-11.769, 3.604, 15.735], [-5.891, 3.611, 15.553], [-0.014, 3.603, 15.727], [-23.558, 0.398, 15.67], [-17.649, 0.401, 15.683], [-11.782, 0.413, 15.568], [-5.892, 0.433, 15.743], [-0.001, 0.414, 15.571], [-14.724, 3.507, 15.708], [-8.823, 3.52, 15.601], [-2.959, 3.519, 15.592], [-26.484, 3.506, 15.716], [-20.603, 3.506, 15.537], [-14.712, 0.33, 15.555], [-8.844, 0.328, 15.655], [-2.939, 0.329, 15.667], [-26.496, 0.328, 15.551], [-20.604, 0.311, 15.732], [-26.483, 1.594, 12.832], [-20.598, 1.594, 12.832], [-14.713, 1.594, 12.832], [-8.828, 1.594, 12.832], [-2.943, 1.594, 12.832], [-26.483, 4.78, 12.832], [-20.598, 4.78, 12.832], [-14.713, 4.78, 12.832], [-8.828, 4.78, 12.832], [-2.943, 4.78, 12.832], [-17.655, 2.39, 12.831], [-11.77, 2.39, 12.831], [-5.885, 2.39, 12.831], [-29.425, 2.39, 12.831], [-23.54, 2.39, 12.831], [-17.655, 5.576, 12.831], [-11.77, 5.576, 12.831], [-5.885, 5.576, 12.831], [-29.425, 5.576, 12.831], [-23.54, 5.576, 12.831], [-0.0, 0.003, 9.889], [-23.54, 0.003, 9.889], [-17.655, 0.003, 9.889], [-11.77, 0.003, 9.889], [-5.885, 0.003, 9.889], [-0.0, 3.188, 9.889], [-23.54, 3.188, 9.889], [-17.655, 3.188, 9.889], [-11.77, 3.188, 9.889], [-5.885, 3.188, 9.889], [-20.597, 0.799, 9.888], [-14.712, 0.799, 9.888], [-8.827, 0.799, 9.888], [-2.942, 0.799, 9.888], [-26.482, 0.799, 9.888], [-20.597, 3.985, 9.888], [-14.712, 3.985, 9.888], [-8.827, 3.985, 9.888], [-2.942, 3.985, 9.888], [-26.482, 3.985, 9.888], [-2.943, 4.782, 7.001], [-26.483, 4.782, 7.001], [-20.598, 4.782, 7.001], [-14.713, 4.782, 7.001], [-8.828, 4.782, 7.001], [-2.943, 1.597, 7.001], [-26.483, 1.597, 7.001], [-20.598, 1.597, 7.001], [-14.713, 1.597, 7.001], [-8.828, 1.597, 7.001], [-23.54, 5.579, 7.0], [-17.655, 5.579, 7.0], [-11.77, 5.579, 7.0], [-5.885, 5.579, 7.0], [0.0, 5.579, 7.0], [-23.54, 2.393, 7.0], [-17.655, 2.393, 7.0], [-11.77, 2.393, 7.0], [-5.885, 2.393, 7.0], [0.0, 2.393, 7.0]]}, "structure_after_dft": {"cell_A": [[-0.0, 6.371, 0.0], [-29.425, 0.0, 0.0], [0.0, 0.0, 28.621]], "symbols": ["Zr", "S", "S", "Zr", "S", "S", "Zr", "S", "S", "Zr", "S", "S", "Zr", "S", "S", "Zr", "S", "S", "Zr", "S", "S", "Zr", "S", "S", "Zr", "S", "S", "Zr", "S", "S", "Zr", "S", "S", "Zr", "S", "S", "Zr", "S", "S", "Zr", "S", "S", "Zr", "S", "S", "Zr", "S", "S", "Sn", "Sn", "Sn", "Sn", "Sn", "Sn", "Sn", "Sn", "Sn", "Sn", "Sn", "Sn", "Sn", "Sn", "Sn", "Sn", "Sn", "Sn", "Sn", "Sn", "Sn", "Sn", "Sn", "Sn", "Sn", "Sn", "Sn", "Sn", "Sn", "Sn", "Sn", "Sn", "Sn", "Sn", "Sn", "Sn", "Sn", "Sn", "Sn", "Sn", "Sn", "Sn", "Sn", "Sn", "Sn", "Sn", "Sn", "Sn", "Sn", "Sn", "Sn", "Sn", "Sn", "Sn", "Sn", "Sn", "Sn", "Sn", "Sn", "Sn", "Sn", "Sn", "Sn", "Sn", "Sn", "Sn", "Sn", "Sn", "Sn", "Sn", "Sn", "Sn", "Sn", "Sn", "Sn", "Sn", "Sn", "Sn", "Sn", "Sn"], "positions_A": [[-37.186, 5.505, 20.195], [-37.182, 7.635, 21.62], [-35.344, 6.567, 18.706], [-39.02, 8.693, 20.189], [-39.027, 10.817, 21.621], [-37.189, 9.761, 18.714], [-33.505, 5.504, 20.196], [-33.508, 7.635, 21.62], [-31.675, 6.573, 18.711], [-35.345, 8.698, 20.187], [-35.346, 10.814, 21.624], [-33.502, 9.762, 18.715], [-29.826, 5.511, 20.19], [-29.832, 7.631, 21.625], [-27.992, 6.578, 18.718], [-31.67, 8.694, 20.189], [-31.664, 10.816, 21.622], [-29.818, 9.755, 18.708], [-26.152, 5.513, 20.186], [-26.148, 7.629, 21.625], [-24.297, 6.574, 18.714], [-27.991, 8.69, 20.201], [-27.988, 10.823, 21.622], [-26.155, 9.757, 18.712], [-22.475, 5.507, 20.202], [-22.468, 7.637, 21.625], [-20.632, 6.571, 18.712], [-24.308, 8.694, 20.198], [-24.316, 10.82, 21.626], [-22.482, 9.762, 18.718], [-18.79, 5.506, 20.202], [-18.797, 7.638, 21.624], [-16.968, 6.573, 18.713], [-20.633, 8.7, 20.187], [-20.633, 10.814, 21.627], [-18.784, 9.762, 18.719], [-15.113, 5.512, 20.186], [-15.118, 7.629, 21.624], [-13.275, 6.578, 18.717], [-16.958, 8.694, 20.196], [-16.949, 10.819, 21.625], [-15.11, 9.757, 18.711], [-11.439, 5.512, 20.189], [-11.434, 7.63, 21.624], [-9.591, 6.573, 18.711], [-13.275, 8.69, 20.2], [-13.277, 10.823, 21.621], [-11.446, 9.754, 18.706], [-23.528, 3.804, 15.563], [-17.665, 3.802, 15.558], [-11.761, 3.793, 15.644], [-5.884, 3.794, 15.533], [-0.009, 3.796, 15.637], [-23.552, 0.618, 15.596], [-17.642, 0.616, 15.604], [-11.774, 0.611, 15.537], [-5.886, 0.608, 15.657], [0.006, 0.613, 15.539], [-14.722, 3.37, 15.637], [-8.815, 3.366, 15.562], [-2.954, 3.366, 15.558], [-26.473, 3.371, 15.643], [-20.596, 3.368, 15.532], [-14.704, 0.182, 15.538], [-8.839, 0.181, 15.597], [-2.93, 0.182, 15.604], [-26.488, 0.182, 15.537], [-20.598, 0.187, 15.655], [-26.483, 1.594, 12.865], [-20.598, 1.594, 12.865], [-14.713, 1.594, 12.865], [-8.828, 1.594, 12.865], [-2.943, 1.594, 12.865], [-26.483, 4.78, 12.865], [-20.598, 4.78, 12.865], [-14.713, 4.78, 12.865], [-8.828, 4.78, 12.865], [-2.943, 4.78, 12.865], [-17.655, 2.39, 12.865], [-11.77, 2.39, 12.865], [-5.885, 2.39, 12.865], [-29.425, 2.39, 12.865], [-23.54, 2.39, 12.865], [-17.655, 5.576, 12.865], [-11.77, 5.576, 12.865], [-5.885, 5.576, 12.865], [-29.425, 5.576, 12.865], [-23.54, 5.576, 12.865], [-0.0, 0.003, 9.881], [-23.54, 0.003, 9.881], [-17.655, 0.003, 9.881], [-11.77, 0.003, 9.881], [-5.885, 0.003, 9.881], [-0.0, 3.188, 9.881], [-23.54, 3.188, 9.881], [-17.655, 3.188, 9.881], [-11.77, 3.188, 9.881], [-5.885, 3.188, 9.881], [-20.597, 0.799, 9.88], [-14.712, 0.799, 9.88], [-8.827, 0.799, 9.88], [-2.942, 0.799, 9.88], [-26.482, 0.799, 9.88], [-20.597, 3.985, 9.88], [-14.712, 3.985, 9.88], [-8.827, 3.985, 9.88], [-2.942, 3.985, 9.88], [-26.482, 3.985, 9.88], [-2.943, 4.782, 7.017], [-26.483, 4.782, 7.017], [-20.598, 4.782, 7.017], [-14.713, 4.782, 7.017], [-8.828, 4.782, 7.017], [-2.943, 1.597, 7.017], [-26.483, 1.597, 7.017], [-20.598, 1.597, 7.017], [-14.713, 1.597, 7.017], [-8.828, 1.597, 7.017], [-23.54, 5.579, 7.016], [-17.655, 5.579, 7.016], [-11.77, 5.579, 7.016], [-5.885, 5.579, 7.016], [0.0, 5.579, 7.016], [-23.54, 2.393, 7.016], [-17.655, 2.393, 7.016], [-11.77, 2.393, 7.016], [-5.885, 2.393, 7.016], [0.0, 2.393, 7.016]]}}, {"contact_thickness": "5 planes", "contact_strains": [0.0061, 0.0055], "area_A2": 187.46, "weight": 0.5, "values": {"electron_barrier_eV": null, "hole_barrier_eV": null, "work_function_of_slab_underside_eV": 4.257, "vacuum_level_change_on_adding_sheet_eV": 1.008, "rigid_work_of_separation_J_per_m2": 0.491, "spacing_between_outer_planes_A": 3.005}, "largest_force_eV_per_A": 0.012, "structure_from_learned_potential": {"cell_A": [[-0.0, 6.371, 0.0], [-29.425, 0.0, 0.0], [0.0, 0.0, 31.548]], "symbols": ["Zr", "S", "S", "Zr", "S", "S", "Zr", "S", "S", "Zr", "S", "S", "Zr", "S", "S", "Zr", "S", "S", "Zr", "S", "S", "Zr", "S", "S", "Zr", "S", "S", "Zr", "S", "S", "Zr", "S", "S", "Zr", "S", "S", "Zr", "S", "S", "Zr", "S", "S", "Zr", "S", "S", "Zr", "S", "S", "Sn", "Sn", "Sn", "Sn", "Sn", "Sn", "Sn", "Sn", "Sn", "Sn", "Sn", "Sn", "Sn", "Sn", "Sn", "Sn", "Sn", "Sn", "Sn", "Sn", "Sn", "Sn", "Sn", "Sn", "Sn", "Sn", "Sn", "Sn", "Sn", "Sn", "Sn", "Sn", "Sn", "Sn", "Sn", "Sn", "Sn", "Sn", "Sn", "Sn", "Sn", "Sn", "Sn", "Sn", "Sn", "Sn", "Sn", "Sn", "Sn", "Sn", "Sn", "Sn", "Sn", "Sn", "Sn", "Sn", "Sn", "Sn", "Sn", "Sn", "Sn", "Sn", "Sn", "Sn", "Sn", "Sn", "Sn", "Sn", "Sn", "Sn", "Sn", "Sn", "Sn", "Sn", "Sn", "Sn", "Sn", "Sn", "Sn", "Sn", "Sn", "Sn", "Sn", "Sn", "Sn", "Sn", "Sn", "Sn", "Sn", "Sn", "Sn", "Sn", "Sn", "Sn", "Sn", "Sn", "Sn", "Sn", "Sn", "Sn"], "positions_A": [[-26.235, -0.817, 23.114], [-26.228, 1.298, 24.547], [-24.378, 0.234, 21.639], [-28.072, 2.354, 23.13], [-28.073, 4.49, 24.539], [-26.237, 3.422, 21.636], [-22.56, -0.831, 23.127], [-22.546, 1.301, 24.544], [-20.71, 0.236, 21.638], [-24.383, 2.356, 23.124], [-24.399, 4.485, 24.544], [-22.563, 3.421, 21.64], [-18.869, -0.832, 23.13], [-18.873, 1.305, 24.54], [-17.05, 0.231, 21.632], [-20.71, 2.37, 23.114], [-20.714, 4.484, 24.548], [-18.869, 3.426, 21.637], [-15.188, -0.819, 23.11], [-15.202, 1.3, 24.538], [-13.36, 0.244, 21.631], [-17.041, 2.363, 23.109], [-17.024, 4.483, 24.54], [-15.184, 3.425, 21.629], [-11.52, -0.815, 23.099], [-11.513, 1.297, 24.538], [-9.664, 0.242, 21.629], [-13.358, 2.355, 23.124], [-13.351, 4.491, 24.534], [-11.524, 3.415, 21.628], [-7.847, -0.829, 23.119], [-7.831, 1.303, 24.535], [-5.997, 0.229, 21.628], [-9.67, 2.358, 23.116], [-9.688, 4.488, 24.535], [-7.851, 3.427, 21.629], [-4.157, -0.831, 23.124], [-4.168, 1.305, 24.534], [-2.336, 0.239, 21.629], [-5.999, 2.371, 23.1], [-6.003, 4.482, 24.539], [-4.154, 3.428, 21.631], [-0.479, -0.82, 23.107], [-0.492, 1.297, 24.539], [1.355, 0.242, 21.636], [-2.331, 2.362, 23.112], [-2.315, 4.485, 24.538], [-0.471, 3.416, 21.63], [-23.534, 3.584, 18.566], [-17.671, 3.59, 18.531], [-11.772, 3.623, 18.668], [-5.889, 3.62, 18.484], [-0.015, 3.61, 18.653], [-23.557, 0.398, 18.59], [-17.649, 0.409, 18.634], [-11.782, 0.428, 18.492], [-5.893, 0.444, 18.674], [0.003, 0.42, 18.51], [-14.726, 3.507, 18.637], [-8.823, 3.524, 18.55], [-2.958, 3.521, 18.515], [-26.485, 3.499, 18.661], [-20.602, 3.503, 18.471], [-14.712, 0.332, 18.496], [-8.845, 0.335, 18.574], [-2.938, 0.328, 18.614], [-26.493, 0.325, 18.479], [-20.605, 0.306, 18.674], [-26.483, 1.594, 15.765], [-20.598, 1.594, 15.765], [-14.713, 1.594, 15.765], [-8.828, 1.594, 15.765], [-2.943, 1.594, 15.765], [-26.483, 4.78, 15.765], [-20.598, 4.78, 15.765], [-14.713, 4.78, 15.765], [-8.828, 4.78, 15.765], [-2.943, 4.78, 15.765], [-17.655, 2.39, 15.764], [-11.77, 2.39, 15.764], [-5.885, 2.39, 15.764], [-29.425, 2.39, 15.764], [-23.54, 2.39, 15.764], [-17.655, 5.576, 15.764], [-11.77, 5.576, 15.764], [-5.885, 5.576, 15.764], [-29.425, 5.576, 15.764], [-23.54, 5.576, 15.764], [-0.0, 0.003, 12.82], [-23.54, 0.003, 12.82], [-17.655, 0.003, 12.82], [-11.77, 0.003, 12.82], [-5.885, 0.003, 12.82], [-0.0, 3.188, 12.82], [-23.54, 3.188, 12.82], [-17.655, 3.188, 12.82], [-11.77, 3.188, 12.82], [-5.885, 3.188, 12.82], [-20.597, 0.799, 12.819], [-14.712, 0.799, 12.819], [-8.827, 0.799, 12.819], [-2.942, 0.799, 12.819], [-26.482, 0.799, 12.819], [-20.597, 3.985, 12.819], [-14.712, 3.985, 12.819], [-8.827, 3.985, 12.819], [-2.942, 3.985, 12.819], [-26.482, 3.985, 12.819], [-2.943, 4.782, 9.888], [-26.483, 4.782, 9.888], [-20.598, 4.782, 9.888], [-14.713, 4.782, 9.888], [-8.828, 4.782, 9.888], [-2.943, 1.597, 9.888], [-26.483, 1.597, 9.888], [-20.598, 1.597, 9.888], [-14.713, 1.597, 9.888], [-8.828, 1.597, 9.888], [-23.54, 5.579, 9.887], [-17.655, 5.579, 9.887], [-11.77, 5.579, 9.887], [-5.885, 5.579, 9.887], [0.0, 5.579, 9.887], [-23.54, 2.393, 9.887], [-17.655, 2.393, 9.887], [-11.77, 2.393, 9.887], [-5.885, 2.393, 9.887], [0.0, 2.393, 9.887], [-5.886, 3.191, 7.001], [-0.001, 3.191, 7.001], [-23.541, 3.191, 7.001], [-17.656, 3.191, 7.001], [-11.771, 3.191, 7.001], [-5.886, 0.006, 7.001], [-0.001, 0.006, 7.001], [-23.541, 0.006, 7.001], [-17.656, 0.006, 7.001], [-11.771, 0.006, 7.001], [-26.483, 3.988, 7.0], [-20.598, 3.988, 7.0], [-14.713, 3.988, 7.0], [-8.828, 3.988, 7.0], [-2.943, 3.988, 7.0], [-26.483, 0.802, 7.0], [-20.598, 0.802, 7.0], [-14.713, 0.802, 7.0], [-8.828, 0.802, 7.0], [-2.943, 0.802, 7.0]]}, "structure_after_dft": {"cell_A": [[-0.0, 6.371, 0.0], [-29.425, 0.0, 0.0], [0.0, 0.0, 31.548]], "symbols": ["Zr", "S", "S", "Zr", "S", "S", "Zr", "S", "S", "Zr", "S", "S", "Zr", "S", "S", "Zr", "S", "S", "Zr", "S", "S", "Zr", "S", "S", "Zr", "S", "S", "Zr", "S", "S", "Zr", "S", "S", "Zr", "S", "S", "Zr", "S", "S", "Zr", "S", "S", "Zr", "S", "S", "Zr", "S", "S", "Sn", "Sn", "Sn", "Sn", "Sn", "Sn", "Sn", "Sn", "Sn", "Sn", "Sn", "Sn", "Sn", "Sn", "Sn", "Sn", "Sn", "Sn", "Sn", "Sn", "Sn", "Sn", "Sn", "Sn", "Sn", "Sn", "Sn", "Sn", "Sn", "Sn", "Sn", "Sn", "Sn", "Sn", "Sn", "Sn", "Sn", "Sn", "Sn", "Sn", "Sn", "Sn", "Sn", "Sn", "Sn", "Sn", "Sn", "Sn", "Sn", "Sn", "Sn", "Sn", "Sn", "Sn", "Sn", "Sn", "Sn", "Sn", "Sn", "Sn", "Sn", "Sn", "Sn", "Sn", "Sn", "Sn", "Sn", "Sn", "Sn", "Sn", "Sn", "Sn", "Sn", "Sn", "Sn", "Sn", "Sn", "Sn", "Sn", "Sn", "Sn", "Sn", "Sn", "Sn", "Sn", "Sn", "Sn", "Sn", "Sn", "Sn", "Sn", "Sn", "Sn", "Sn", "Sn", "Sn", "Sn", "Sn", "Sn", "Sn"], "positions_A": [[-26.23, -0.808, 23.022], [-26.224, 1.303, 24.462], [-24.372, 0.246, 21.538], [-28.067, 2.361, 23.041], [-28.066, 4.498, 24.452], [-26.234, 3.43, 21.538], [-22.556, -0.822, 23.036], [-22.544, 1.309, 24.456], [-20.708, 0.244, 21.539], [-24.382, 2.365, 23.032], [-24.395, 4.492, 24.456], [-22.562, 3.434, 21.54], [-18.868, -0.824, 23.041], [-18.874, 1.312, 24.454], [-17.05, 0.241, 21.534], [-20.71, 2.38, 23.022], [-20.712, 4.488, 24.464], [-18.866, 3.437, 21.543], [-15.188, -0.812, 23.024], [-15.2, 1.304, 24.459], [-13.36, 0.253, 21.541], [-17.039, 2.368, 23.023], [-17.026, 4.488, 24.455], [-15.181, 3.431, 21.536], [-11.518, -0.813, 23.013], [-11.513, 1.298, 24.455], [-9.66, 0.249, 21.537], [-13.358, 2.361, 23.04], [-13.352, 4.498, 24.452], [-11.524, 3.419, 21.531], [-7.844, -0.823, 23.035], [-7.83, 1.308, 24.454], [-5.994, 0.233, 21.531], [-9.669, 2.364, 23.032], [-9.684, 4.492, 24.455], [-7.852, 3.435, 21.538], [-4.153, -0.824, 23.038], [-4.163, 1.311, 24.452], [-2.335, 0.246, 21.535], [-5.997, 2.374, 23.011], [-5.999, 4.482, 24.454], [-4.149, 3.438, 21.54], [-0.475, -0.816, 23.018], [-0.486, 1.3, 24.454], [1.358, 0.253, 21.542], [-2.326, 2.369, 23.025], [-2.312, 4.49, 24.456], [-0.465, 3.423, 21.531], [-23.524, 3.628, 18.508], [-17.666, 3.632, 18.475], [-11.761, 3.634, 18.631], [-5.882, 3.637, 18.444], [-0.014, 3.63, 18.603], [-23.556, 0.441, 18.534], [-17.638, 0.442, 18.578], [-11.774, 0.451, 18.448], [-5.888, 0.45, 18.642], [0.01, 0.449, 18.461], [-14.726, 3.54, 18.596], [-8.812, 3.553, 18.512], [-2.956, 3.543, 18.48], [-26.473, 3.529, 18.623], [-20.594, 3.519, 18.447], [-14.7, 0.352, 18.467], [-8.843, 0.368, 18.535], [-2.926, 0.361, 18.573], [-26.489, 0.339, 18.452], [-20.601, 0.339, 18.632], [-26.483, 1.594, 15.756], [-20.598, 1.594, 15.756], [-14.713, 1.594, 15.756], [-8.828, 1.594, 15.756], [-2.943, 1.594, 15.756], [-26.483, 4.78, 15.756], [-20.598, 4.78, 15.756], [-14.713, 4.78, 15.756], [-8.828, 4.78, 15.756], [-2.943, 4.78, 15.756], [-17.655, 2.39, 15.755], [-11.77, 2.39, 15.755], [-5.885, 2.39, 15.755], [-29.425, 2.39, 15.755], [-23.54, 2.39, 15.755], [-17.655, 5.576, 15.755], [-11.77, 5.576, 15.755], [-5.885, 5.576, 15.755], [-29.425, 5.576, 15.755], [-23.54, 5.576, 15.755], [-0.0, 0.003, 12.869], [-23.54, 0.003, 12.869], [-17.655, 0.003, 12.869], [-11.77, 0.003, 12.869], [-5.885, 0.003, 12.869], [-0.0, 3.188, 12.869], [-23.54, 3.188, 12.869], [-17.655, 3.188, 12.869], [-11.77, 3.188, 12.869], [-5.885, 3.188, 12.869], [-20.597, 0.799, 12.868], [-14.712, 0.799, 12.868], [-8.827, 0.799, 12.868], [-2.942, 0.799, 12.868], [-26.482, 0.799, 12.868], [-20.597, 3.985, 12.868], [-14.712, 3.985, 12.868], [-8.827, 3.985, 12.868], [-2.942, 3.985, 12.868], [-26.482, 3.985, 12.868], [-2.943, 4.782, 9.97], [-26.483, 4.782, 9.97], [-20.598, 4.782, 9.97], [-14.713, 4.782, 9.97], [-8.828, 4.782, 9.97], [-2.943, 1.597, 9.97], [-26.483, 1.597, 9.97], [-20.598, 1.597, 9.97], [-14.713, 1.597, 9.97], [-8.828, 1.597, 9.97], [-23.54, 5.579, 9.97], [-17.655, 5.579, 9.97], [-11.77, 5.579, 9.97], [-5.885, 5.579, 9.97], [0.0, 5.579, 9.97], [-23.54, 2.393, 9.97], [-17.655, 2.393, 9.97], [-11.77, 2.393, 9.97], [-5.885, 2.393, 9.97], [0.0, 2.393, 9.97], [-5.886, 3.191, 7.13], [-0.001, 3.191, 7.13], [-23.541, 3.191, 7.13], [-17.656, 3.191, 7.13], [-11.771, 3.191, 7.13], [-5.886, 0.006, 7.13], [-0.001, 0.006, 7.13], [-23.541, 0.006, 7.13], [-17.656, 0.006, 7.13], [-11.771, 0.006, 7.13], [-26.483, 3.988, 7.129], [-20.598, 3.988, 7.129], [-14.713, 3.988, 7.129], [-8.828, 3.988, 7.129], [-2.943, 3.988, 7.129], [-26.483, 0.802, 7.129], [-20.598, 0.802, 7.129], [-14.713, 0.802, 7.129], [-8.828, 0.802, 7.129], [-2.943, 0.802, 7.129]]}}], "notes_on_the_results": {"why_null": "Values of electron_barrier_eV and hole_barrier_eV that aren't known to be sound are left out."}, "run_times": ["starting structure from the learned potential PET-MAD, 2 runs (128 to 148 atoms): 65 to 73 s each on 16 vCPUs (AMD EPYC).", "r²SCAN+rVV10 relaxation in our DFT code, 2 runs (128 to 148 atoms): 1,942 to 2,101 s each on 60 vCPUs (AMD EPYC, Intel Xeon).", "r²SCAN+rVV10 single point in our DFT code, 2 runs (128 to 148 atoms): 474 to 1,201 s each on 60 vCPUs (AMD EPYC, Intel Xeon).", "r²SCAN+rVV10 single points on the whole and its two parts in our DFT code, 2 runs (128 to 148 atoms): 431 to 892 s each on 60 vCPUs (AMD EPYC, Intel Xeon).", "single point in r²SCAN+rVV10, in our DFT code, 2 runs (80 to 100 atoms): 49 to 73 s each on 32 vCPUs (AMD EPYC)."]}